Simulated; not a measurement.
{"formula": "ZrCoSb", "space_group": "F-43m", "property": "relaxed structure and ground state", "method": {"name": "r²SCAN+D3", "program": "dft", "in_general": "The crystal is relaxed with density functional theory in a plane-wave PAW code, using r²SCAN+D3, with spin. That is r²SCAN, a meta-GGA functional, with the D3(BJ) correction for dispersion forces. DFT starts from a learned potential's guess (PET-MAD or PET-OMat) where that lies near the starting structure, and from the starting structure too where the guess goes far. A few collinear magnetic orders are tried wherever a moment survives, and the relaxation keeps the starting symmetry unless such an order lowers it. All this is at 0 K, for perfectly ordered crystals, without zero-point energy, spin–orbit coupling or a Hubbard U. D3 adds an attraction between pairs of atoms, whose strength goes by their elements and their numbers of neighbours. It is used with Becke–Johnson damping and without its three-body term. D4 has one, but its pair terms differ too, since they depend on charges and have other fitted numbers. In the binding between layers, chains or molecules, that difference outweighed the triples in about half of 38 crystals that we compared. For some elements the pairs' strength can change abruptly with the number of neighbours, which put steps of up to 75 meV per atom in the energies of their measured crystals as we scaled the cells. Such steps turned up with Cr, Mn, Fe, Co, Ni, Ge, Mo, Tc, Ru, Pd, In, Sn, W, Re, Tl and Pb, though seldom with some of them.", "caveats": ["r²SCAN puts the magnetic metals Cr, Fe and Co too low in energy beside many of their compounds, so one that has been made can seem unstable, most of all where that element is among its competing phases. In our tests, the formation energies of CoSb, Co₂P, Zr₂Co, HfCo₂, FeGe, FeSi and Cr₃Si lay about 0.1 to 0.2 eV per atom above measured ones, but those of Pt's alloys with Cr or Fe (CrPt₃, FePt, FePt₃ and Fe₃Pt) lay about as far below."]}, "notes": ["r²SCAN puts the magnetic metals Cr, Fe and Co too low in energy beside many of their compounds, so one that has been made can seem unstable, most of all where that element is among its competing phases. In our tests, the formation energies of CoSb, Co₂P, Zr₂Co, HfCo₂, FeGe, FeSi and Cr₃Si lay about 0.1 to 0.2 eV per atom above measured ones, but those of Pt's alloys with Cr or Fe (CrPt₃, FePt, FePt₃ and Fe₃Pt) lay about as far below.", "The dispersion term of r²SCAN+D3 can change abruptly with an atom's number of neighbours. As we scaled measured crystals' cells, this put steps of up to 15 meV per atom in the energies of some with Co. We didn't check this crystal or its elements' references for such a step. One could make its cell and energy wrong."], "values": {"volume_Å3_per_atom": 18.32, "density_g_per_cm3": 8.21, "formation_energy_eV_per_atom": -0.795, "band_gap_eV": 1.23, "least_direct_gap_eV": 1.99, "magnetic_order": "none"}, "structure": {"cell": {"a": 6.036}, "sites": [["Zr", "4a", 0, 0, 0], ["Co", "4c", 0.25, 0.25, 0.25], ["Sb", "4b", 0.5, 0.5, 0.5]], "relaxed_in": "r²SCAN+D3", "starting_structure": "a calculated one from the Open Quantum Materials Database", "before_relaxation": {"space_group": "F-43m", "cell": {"a": 6.069}, "sites": [["Zr", "4a", 0, 0, 0], ["Co", "4c", 0.25, 0.25, 0.25], ["Sb", "4b", 0.5, 0.5, 0.5]]}}, "notes_on_the_results": {"notes": ["Relaxed ZrCoSb: space group F-43m, 3 atoms in the primitive cell, 18.32 Å³ per atom, 8.21 g/cm³", "Neighbours: Zr has 4 Co at 2.61 Å and 6 Sb at 3.02 Å. Co has 4 Sb at 2.61 Å and 4 Zr at 2.61 Å. Sb has 4 Co at 2.61 Å and 6 Zr at 3.02 Å.", "Formation energy: −0.795 eV per atom, from ω-Zr (space group P6/mmm; r²SCAN+D3 puts this form 16 meV per atom lower than hcp Zr), ferromagnetic fcc Co (space group Fm-3m; r²SCAN+D3 puts this form 24 meV per atom lower than hcp Co) and rhombohedral Sb (space group R-3m).", "Magnetism: no moments survive from a start with parallel spins.", "Band gap (r²SCAN+D3): 1.23 eV, indirect, from L to X. The least direct gap is 1.99 eV, at a point near k = (1, 0.1, 0.01). Here k is in the reciprocal axes of the conventional cell."]}, "run_times": {"this_calculation": ["The learned potential PET-OMat, first guess at the structure, which DFT may not use (3 atoms): 7 s on 4 vCPUs (Intel Xeon).", "r²SCAN+D3 single point, 2 runs (3 atoms): 3 s (9×9×9 k-mesh) and 6 s (6×6×6 k-mesh, spin-polarised) on 4 vCPUs.", "r²SCAN+D3 relaxation (3 atoms, 6×6×6 k-mesh, 4 steps): 5 s on 4 vCPUs (Intel Xeon).", "r²SCAN+D3 single point with band energies, 4 runs (3 atoms, 6×6×6 k-mesh): from 2 s (bands at 7 k-points) to 5 s (bands at 47 k-points) on 4 vCPUs, summing to 15 s.", "s-dftd3, D3 dispersion energies at several volumes (3 atoms): 1 s on 4 vCPUs (Intel Xeon).", "Together these used 2.5 vCPU-minutes."]}}